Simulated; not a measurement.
{"formula": "Ba2Zn3Sb2O2", "space_group": "I4/mmm", "property": "optical response and colour of a metal", "method": {"name": "r²SCAN", "program": "dft", "known_error": "In our tests on 21 metals, its reflectance near 633 nm missed the measured one by 4 percentage points in the median, but by 19 to 28 in copper, TiN and AuAl₂, and in an earlier test by 38 in VN."}, "notes": ["The spectrum is that of independent particles, without local fields or spin–orbit coupling. The free electrons' damping isn't calculated, but taken as 0.1 eV. The transitions between bands are smeared by 0.1 eV, and their lifetimes, which would smooth peaks and dips, are left out.", "A reflectance is a flat surface's at normal incidence, and the colour is that of its mirror reflection in daylight. They and ε are means over polarisations. The film is free-standing and has that mean ε, and the sunlight is AM1.5G. The sphere is far smaller than the wavelength, and a value for a range is a mean over photon energy."], "caution": "Some of these results are doubtful; see the notes after them.", "values": {"unscreened_plasma_energy_of_free_electrons_eV": null, "polarisation_of_plasmon_and_onset": "none, as they are those of the mean ε", "lowest_plasmon_eV": null, "interband_onset_eV": null, "reflectance_percent": {"450 nm": 40, "550 nm": 36, "633 nm": 33, "650 nm": 33}, "permittivity_at_633_nm": {"ε1": 13, "ε2": 2.3}, "interband_ε2": {"0.5 eV": 1.5, "0.75 eV": 1.1, "1 eV": 0.85, "1.25 eV": 1.2, "1.5 eV": 1.5, "2 eV": 2.4, "3 eV": 16, "5 eV": 9.5}, "colour_CIELAB": {"L*": 66, "a*": 0, "b*": -6, "C*": 6}, "sunlight_absorbed_by_an_opaque_piece_percent": 67, "daylight_through_a_10_nm_film_percent": 49, "width_of_hyperbolic_range_eV": 0.0, "absorption_of_a_small_sphere_in_water_um2_per_um3": {"400 to 700 nm": 3.9, "700 to 1350 nm": 0.76}, "mean_interband_ε2_from_800_to_2500_nm": 1.1}, "structure": {"cell": {"a": 4.298, "c": 20.866}, "sites": [["Ba", "4e", 0, 0, 0.4174], ["Zn", "2a", 0, 0, 0], ["Zn", "4d", 0, 0.5, 0.25], ["Sb", "4e", 0, 0, 0.171], ["O", "4c", 0, 0.5, 0]], "relaxed_in": "r²SCAN", "starting_structure": "a calculated one from the Alexandria database"}, "ground_state": {"method": "r²SCAN", "program": "dft", "energy_above_hull_meV_per_atom": 65, "magnetic_order": "none"}, "notes_on_the_results": {"notes": ["In this method it is a semimetal, whose few free carriers depend on how the Fermi level is smeared. Their plasma energy comes out about 0.5 eV (0.6 across c and 0.1 along c), which is too rough to count as a value, and the plasmon gets none either.", "Up to 8 eV, the mean ε₂ of the transitions between bands has local peaks of 18 at 3.1 eV and 18 at 3.8 eV. It is already over 1 at 0.3 eV, the lowest energy that is looked at, so no onset is given. But it falls under 1 higher up. Counting only energies below 5 eV, it stays there longest from 0.80 eV, and that stretch ends at 1.16 eV.", "The absorption of a small sphere of it in water has no strong, clear peak between 0.5 and 5 eV, but rises to 57 μm² per μm³ by 5 eV. The sphere's plasmon needs ε₁ near −3.5 and a small ε₂.", "From 3.92 eV to 4.64 eV, ε₁ is negative for one polarisation and positive for another, and that is the widest of several such stretches. But to count as hyperbolic it has to be larger in size than ε₂ in both, and no such range is 0.05 eV wide. Within that stretch it comes nearest at 4.16 eV, where ε is 4.1 + 13i across c and −6.4 + 20i along c.", "The remaining notes are on the crystal's structure and ground state.", "The ground state's bands, in r²SCAN, touch or overlap only slightly, and that functional can close a real gap."]}, "run_times": {"this_property": ["r²SCAN single point with independent-particle optics (9 atoms, 400 k-points, 65 empty bands): 26 min on 4 vCPUs (AMD EPYC)."]}}